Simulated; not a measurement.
{"stack_from_the_bottom_up": "IrAl(110) | 4 atomic planes of TiN(001) | IrAl(110)", "subject": "The electrical resistance and the adhesion of a thin crystalline layer between two conductors, as at the floor of a via in a chip's wiring.", "series": ["Conductors on both sides of 4 atomic planes of TiN(001) (what changes is the conductor, and with it the match of the lattices)", "Liners between two crystals of IrAl(110) (what changes is the liner, which is one sheet, a film of about 1 nm, or a few such films)"], "method": {"structure": "Plane-wave PAW r²SCAN in our DFT code, at 0 K, with a smooth cutoff centred on 570 eV and no spin–orbit coupling. The slab has 220 atoms and 89 Å², with vacuum beyond it and a dipole correction. Its crystals share one plane lattice, at which each bulk was relaxed along the normal. Each lead's outer planes keep that bulk's spacing, and the upper ones move as one block. The rest was relaxed with 10 k-points in the plane and 0.2 eV of Gaussian smearing, without spin.", "search": "The learned potentials PET-MAD-XS and PET-MAD proposed forms, in 360 relaxations and short anneals. Those varied each crystal's translation and twin, and the number of each lead's atoms at its face (by whole formula units), which come from or go to its bulk. 2 of 2 independent searches ended within 0.01 J/m² of PET-MAD's lowest. r²SCAN relaxed 6 forms, and the lowest that kept both leads' crystals whole is given. The faces, their terminations and orientation, and the repeat were chosen, and not searched. The interfaces were kept sharp, so mixing and reaction weren't tried.", "resistance": "Landauer transmission at zero bias between two semi-infinite perfect crystals, from plane-wave PAW DFT in our DFT code, in r²SCAN, PBEsol, LAK (the meta-GGA of Lebeda, Aschebrock and Kümmel) and PBEsol+SOC (with spin–orbit coupling), all on one structure. The junction's potential comes from a slab of 360 atoms, with about 15 Å or more of each crystal, k-points that span 38 Å or more, a Gaussian smearing of 0.1 eV and no search for lower electronic states. Each crystal's potential comes from a bulk run of its own. The plane waves fade out smoothly around 570 eV in r²SCAN, 480 eV in PBEsol, 570 eV in LAK and 480 eV in PBEsol+SOC. The conductance per area, G, is averaged over the electrons' energies at 300 K, with the atoms at rest, and is summed over 68 inequivalent k-points in r²SCAN, on a fixed mesh of 22×6. With G₁ and G₂ the perfect crystals' ballistic conductances, the specific resistance is 1/G − (1/G₁ + 1/G₂)/2, a formula that takes the arriving electrons' directions to be randomised. 1 fΩ m² is 10⁻¹⁵ Ω m².", "adhesion": "The work of adhesion parts two materials. A bare lead is left with a perfect, pure face, for which any atoms come from or go to its bulk, and a film stays on its other side. The stack has the same layers from both ends, so only its upper side was parted. Each half keeps the stack's plane lattice, and was shaken and relaxed by r²SCAN, with no search for reconstructions. The energies are single points with 18 k-points and 0.15 eV of smearing, extrapolated to none, each with a search for lower electronic states, which tries other magnetic orders in r²SCAN only. PBEsol and RPBE use r²SCAN's structures, scaled evenly to their own mean volume of the two leads."}, "checks_and_errors": {"resistance": "This method missed its lab check. On sharp joins of 27 pairs of elemental metals, the main method differed from the resistances measured in cold, mostly sputtered multilayers by a factor of 1.8 on average, with 16 too high, and several off by over threefold. A magnet counted by a quarter of the sum of its two spins' resistances. Without the 4 pairs that mix most in those samples the mean factor was 1.6. Where two pairs' measurements differ by over 75%, it ordered them rightly 83% of the time. Through a layer of h-BN it was many orders of magnitude under the one measurement, whose transferred sheet may not have been in clean contact. We found no usable measurement for a conducting liner, a residue or a compound's join. As a second code, SIESTA with TBtrans repeated 88 of our smaller junctions in PBEsol, on the same structures and by the same formula. Of those, 53 had a liner or residue, and 81 were drawn at random. It gave no result on 2 more. It hadn't finished 2 more. Our DFT code's whole resistance differed from SIESTA's by a median 1.9%, and by at most 17%.", "adhesion": "Works of adhesion missed our lab check, on 12 similar pairs, nearly all with Cu. Clean cells at 0 K differed from the measurements, most of which were made hot, by 99% of their size on average (10 too high).", "our_tests_of_these_stacks": "In 12 stacks, longer leads with refined k-points moved the resistance by under 4%, but by 9% through graphene. In eight, denser k-points moved the work by under 1%. Relaxing 4 Å more of each lead moved the work by up to 3%, and the resistance by up to 4% in six joins and by 5, 9 and 21% through three crystalline films. In 11 such stacks drawn at random, a search of twice the effort from another seed found a form over 0.01 J/m² lower once, by 0.08 J/m². The match matters more: Mo(001) | TiN(001) | Mo(001) had about three times the resistance and twice the adhesion with Mo[100] along TiN[110], atom for atom, as with their cube axes aligned, at 8:9 cells. ", "limits": "The film has no vacancies or grain boundaries, and its atoms are at rest, so it lacks a real film's own resistivity, and its resistance needn't rise with its thickness. A real liner is often amorphous, off its formula or oxidised. A small repeat has no widely spaced misfit dislocations, and fixes the crystals' orientation and strain."}, "layers_in_r²SCAN": {"lower IrAl": {"crystal": "CsCl type", "surface_cells": 7, "principal_strains_in_the_plane_percent": [0.3, 0.0], "strain_along_the_normal_percent": -0.1}, "TiN": {"crystal": "rock salt", "surface_cells": 10, "principal_strains_in_the_plane_percent": [0.0, -0.6], "height_from_its_lowest_atom_to_its_highest_A": 7.03, "mean_and_largest_distance_of_an_atom_from_its_crystal's_site_A": [0.1, 0.34], "least_angle_between_its_closest_rows_of_metal_atoms_and_those_of_the_crystal_below_deg": 9}, "upper IrAl": {"crystal": "CsCl type", "surface_cells": 7, "principal_strains_in_the_plane_percent": [0.3, 0.0], "strain_along_the_normal_percent": -0.1, "least_angle_between_its_closest_rows_of_metal_atoms_and_those_of_the_crystal_below_deg": 9}, "atoms_added_to_the_lower_and_the_upper_lead's_perfect_face": [0, 0]}, "resistance": {"by_method": {"r²SCAN": {"specific_resistance_fOhm_m2": 13.7, "conductance_per_fOhm_m2": 0.05886, "perfect_crystal's_ballistic_conductance_per_fOhm_m2": 0.307, "percent_of_channels_reflected": 80.8, "change_in_the_resistance_on_every_other_k_point_percent": -5.8}, "PBEsol": {"specific_resistance_fOhm_m2": 11.3, "conductance_per_fOhm_m2": 0.06936, "perfect_crystal's_ballistic_conductance_per_fOhm_m2": 0.319, "percent_of_channels_reflected": 78.3, "program's_estimate_of_the_k_sum's_error_in_the_conductance_percent": 0.8}, "LAK": {"specific_resistance_fOhm_m2": 17.6, "conductance_per_fOhm_m2": 0.04723, "perfect_crystal's_ballistic_conductance_per_fOhm_m2": 0.277, "percent_of_channels_reflected": 83.0, "change_in_the_resistance_on_every_other_k_point_percent": -5.2}, "PBEsol+SOC": {"specific_resistance_fOhm_m2": 14.9, "conductance_per_fOhm_m2": 0.05489, "perfect_crystal's_ballistic_conductance_per_fOhm_m2": 0.303, "percent_of_channels_reflected": 81.9, "change_in_the_resistance_on_every_other_k_point_percent": -7.8}}, "range_across_methods_as_percent_of_their_mean": 43.7, "what_it_adds_to_a_via_of_10_by_10_nm_in_r²SCAN_ohm": 137}, "adhesion": {"TiN | upper IrAl": {"work_of_adhesion_J_m2": {"r²SCAN": 1.51, "PBEsol": 1.52, "RPBE": 0.94}, "work_functions_of_the_parted_faces_in_r²SCAN_eV": {"lower half": 2.77, "upper half": 5.1}}}, "with_copper_for_comparison": {"Cu(111) | 4 atomic planes of TiN(001) | Cu(111)": {"specific_resistance_fOhm_m2": {"r²SCAN": 2.28, "PBEsol": 2.24, "LAK": 2.31}, "work_of_adhesion_J_m2": {"r²SCAN": 1.35, "PBEsol": 1.46, "RPBE": 0.74}}}, "bonds_and_charges_in_r²SCAN": {"lower IrAl | TiN": {"spacing_of_the_two_first_layers_A": 2.56, "their_ranges_of_heights_A": [0.5, 0.53], "pairs_of_the_two_materials": {"Al-N": {"shortest_A": 2.17, "within_2.3_A": {"per_nm2": 2.2, "mean_A": 2.21}}, "Al-Ti": {"shortest_A": 2.89, "within_3.19_A": {"per_nm2": 12.4, "mean_A": 2.97}}, "Ir-N": {"shortest_A": 2.28, "within_2.54_A": {"per_nm2": 2.2, "mean_A": 2.28}}, "Ir-Ti": {"shortest_A": 2.45, "within_3.43_A": {"per_nm2": 14.6, "mean_A": 2.9}}}, "atoms_at_the_interface": {"lower IrAl": {"Al": {"atoms": 7, "mean_bader_charge_e": 2.08}, "Ir": {"atoms": 7, "mean_bader_charge_e": -2.36}}, "TiN": {"Ti": {"atoms": 10, "mean_bader_charge_e": 1.83}, "N": {"atoms": 10, "mean_bader_charge_e": -1.74}}}}, "TiN | upper IrAl": {"spacing_of_the_two_first_layers_A": 2.56, "their_ranges_of_heights_A": [0.53, 0.5], "pairs_of_the_two_materials": {"N-Al": {"shortest_A": 2.17, "within_2.3_A": {"per_nm2": 2.2, "mean_A": 2.2}}, "N-Ir": {"shortest_A": 2.28, "within_2.54_A": {"per_nm2": 2.2, "mean_A": 2.28}}, "Ti-Al": {"shortest_A": 2.89, "within_3.19_A": {"per_nm2": 12.4, "mean_A": 2.96}}, "Ti-Ir": {"shortest_A": 2.45, "within_3.43_A": {"per_nm2": 14.6, "mean_A": 2.9}}}, "atoms_at_the_interface": {"TiN": {"Ti": {"atoms": 10, "mean_bader_charge_e": 1.83}, "N": {"atoms": 10, "mean_bader_charge_e": -1.74}}, "upper IrAl": {"Ir": {"atoms": 7, "mean_bader_charge_e": -2.36}, "Al": {"atoms": 7, "mean_bader_charge_e": 2.08}}}}, "the leads' deeper relaxed planes": {"lower IrAl": {"Al": {"atoms": 14, "mean_bader_charge_e": 2.32}, "Ir": {"atoms": 14, "mean_bader_charge_e": -2.26}}, "upper IrAl": {"Ir": {"atoms": 14, "mean_bader_charge_e": -2.26}, "Al": {"atoms": 14, "mean_bader_charge_e": 2.32}}}, "net_bader_charge_e_per_nm2": {"lower IrAl": -1.6, "TiN": 3.1, "upper IrAl": -1.6}}, "structure": {"about": "The relaxed slab. Its first 28 atoms and its next 28 are perfect crystal, which the lower and the upper lead continue.", "cell_A": [[4.2331, 0.0, 0.0], [0.0, 21.0238, 0.0], [0.0, 0.0, 42.0]], "atoms_A": [["Al", 2.117, 19.522, 8.614], ["Al", 2.117, 16.519, 8.614], ["Al", 2.117, 13.515, 8.614], ["Al", 2.117, 10.512, 8.614], ["Al", 2.117, 7.508, 8.614], ["Al", 2.117, 4.505, 8.614], ["Al", 2.117, 1.502, 8.614], ["Ir", 0.0, 0.0, 8.614], ["Ir", 0.0, 18.02, 8.614], ["Ir", 0.0, 15.017, 8.614], ["Ir", 0.0, 12.014, 8.614], ["Ir", 0.0, 9.01, 8.614], ["Ir", 0.0, 6.007, 8.614], ["Ir", 0.0, 3.003, 8.614], ["Al", 0.0, 19.522, 6.5], ["Al", 0.0, 16.519, 6.5], ["Al", 0.0, 13.515, 6.5], ["Al", 0.0, 10.512, 6.5], ["Al", 0.0, 7.508, 6.5], ["Al", 0.0, 4.505, 6.5], ["Al", 0.0, 1.502, 6.5], ["Ir", 2.117, 0.0, 6.5], ["Ir", 2.117, 18.02, 6.5], ["Ir", 2.117, 15.017, 6.5], ["Ir", 2.117, 12.014, 6.5], ["Ir", 2.117, 9.01, 6.5], ["Ir", 2.117, 6.007, 6.5], ["Ir", 2.117, 3.003, 6.5], ["Ir", 2.117, 13.795, 32.952], ["Ir", 2.117, 16.798, 32.952], ["Ir", 2.117, 19.802, 32.952], ["Ir", 2.117, 1.782, 32.952], ["Ir", 2.117, 4.785, 32.952], ["Ir", 2.117, 7.788, 32.952], ["Ir", 2.117, 10.792, 32.952], ["Al", 0.0, 15.297, 32.952], ["Al", 0.0, 18.3, 32.952], ["Al", 0.0, 0.28, 32.952], ["Al", 0.0, 3.283, 32.952], ["Al", 0.0, 6.287, 32.952], ["Al", 0.0, 9.29, 32.952], ["Al", 0.0, 12.293, 32.952], ["Ir", 0.0, 13.795, 35.066], ["Ir", 0.0, 16.798, 35.066], ["Ir", 0.0, 19.802, 35.066], ["Ir", 0.0, 1.782, 35.066], ["Ir", 0.0, 4.785, 35.066], ["Ir", 0.0, 7.788, 35.066], ["Ir", 0.0, 10.792, 35.066], ["Al", 2.117, 15.297, 35.066], ["Al", 2.117, 18.3, 35.066], ["Al", 2.117, 0.28, 35.066], ["Al", 2.117, 3.283, 35.066], ["Al", 2.117, 6.287, 35.066], ["Al", 2.117, 9.29, 35.066], ["Al", 2.117, 12.293, 35.066], ["Al", -0.001, 19.379, 14.962], ["Al", 0.0, 16.519, 14.803], ["Al", 0.0, 13.658, 14.984], ["Al", 0.0, 10.368, 15.287], ["Al", 0.0, 7.455, 14.864], ["Al", 0.0, 4.561, 14.843], ["Al", 0.0, 1.647, 15.305], ["Ir", 2.116, 20.963, 15.227], ["Ir", 2.116, 17.992, 14.842], ["Ir", 2.117, 15.039, 14.85], ["Ir", 2.117, 12.064, 15.247], ["Ir", 2.116, 9.032, 14.949], ["Ir", 2.117, 6.007, 14.818], ["Ir", 2.117, 2.983, 14.932], ["Al", 2.117, 19.553, 12.898], ["Al", 2.116, 16.515, 12.755], ["Al", 2.116, 13.483, 12.907], ["Al", 2.116, 10.528, 12.982], ["Al", 2.117, 7.539, 12.807], ["Al", 2.116, 4.479, 12.8], ["Al", 2.117, 1.484, 12.973], ["Ir", 0.0, 0.012, 12.93], ["Ir", 0.0, 18.028, 12.733], ["Ir", 0.0, 15.004, 12.738], ["Ir", 0.0, 12.001, 12.941], ["Ir", 0.0, 9.03, 12.811], ["Ir", 0.0, 6.011, 12.719], ["Ir", 0.0, 2.984, 12.803], ["Al", 0.0, 19.551, 10.719], ["Al", 0.0, 16.516, 10.672], ["Al", 0.0, 13.485, 10.721], ["Al", 0.0, 10.52, 10.738], ["Al", 0.0, 7.532, 10.695], ["Al", 0.0, 4.484, 10.695], ["Al", 0.0, 1.494, 10.733], ["Ir", 2.116, 0.01, 10.78], ["Ir", 2.116, 18.041, 10.696], ["Ir", 2.117, 14.993, 10.698], ["Ir", 2.117, 12.003, 10.786], ["Ir", 2.116, 9.037, 10.723], ["Ir", 2.117, 6.008, 10.69], ["Ir", 2.117, 2.978, 10.72], ["Ti", 2.117, 18.531, 17.279], ["Ti", 0.001, 16.506, 17.748], ["Ti", 2.117, 14.471, 17.292], ["Ti", 0.0, 12.301, 17.575], ["Ti", 2.117, 10.115, 17.43], ["Ti", 0.001, 8.078, 17.725], ["Ti", 2.117, 6.011, 17.268], ["Ti", 0.001, 3.938, 17.662], ["Ti", 2.117, 1.877, 17.407], ["Ti", 0.001, 20.695, 17.556], ["N", 2.117, 16.507, 17.764], ["N", 0.0, 14.402, 17.606], ["N", 2.117, 12.292, 17.514], ["N", 0.0, 10.192, 17.524], ["N", 2.117, 8.034, 17.801], ["N", 0.001, 6.011, 17.683], ["N", 2.117, 3.983, 17.746], ["N", 0.0, 1.797, 17.466], ["N", 2.117, 20.712, 17.492], ["N", 0.0, 18.602, 17.611], ["Ti", 2.117, 16.508, 19.789], ["Ti", 0.0, 14.374, 19.677], ["Ti", 2.117, 12.313, 19.725], ["Ti", 0.001, 10.207, 19.667], ["Ti", 2.117, 8.065, 19.81], ["Ti", 0.0, 5.993, 19.758], ["Ti", 2.117, 3.937, 19.75], ["Ti", 0.0, 1.79, 19.596], ["Ti", 2.117, 20.697, 19.685], ["Ti", 0.001, 18.641, 19.692], ["N", 2.116, 14.403, 19.7], ["N", 0.0, 12.294, 19.631], ["N", 2.118, 10.194, 19.661], ["N", 0.001, 8.097, 19.782], ["N", 2.117, 6.002, 19.818], ["N", 0.0, 3.897, 19.694], ["N", 2.116, 1.797, 19.594], ["N", 0.001, 20.722, 19.61], ["N", 2.118, 18.611, 19.711], ["N", 0.001, 16.507, 19.767], ["Ti", 2.117, 14.436, 21.889], ["Ti", 0.0, 12.302, 21.777], ["Ti", 2.117, 10.17, 21.874], ["Ti", 0.0, 8.114, 21.881], ["Ti", 2.117, 5.997, 21.97], ["Ti", 0.001, 3.849, 21.816], ["Ti", 2.117, 1.793, 21.808], ["Ti", 0.0, 20.745, 21.756], ["Ti", 2.117, 18.603, 21.899], ["Ti", 0.001, 16.497, 21.84], ["N", 2.117, 12.303, 21.799], ["N", 0.0, 10.199, 21.855], ["N", 2.117, 8.088, 21.956], ["N", 0.001, 5.99, 21.972], ["N", 2.117, 3.89, 21.872], ["N", 0.0, 1.785, 21.748], ["N", 2.117, 20.713, 21.784], ["N", 0.0, 18.616, 21.905], ["N", 2.117, 16.517, 21.934], ["N", 0.001, 14.407, 21.865], ["Ti", 2.117, 12.304, 23.818], ["Ti", 0.0, 10.279, 24.286], ["Ti", 2.117, 8.116, 24.01], ["Ti", 0.001, 5.91, 24.16], ["Ti", 2.117, 3.849, 23.904], ["Ti", 0.0, 1.775, 24.298], ["Ti", 2.117, 20.732, 23.841], ["Ti", 0.0, 18.695, 24.135], ["Ti", 2.117, 16.509, 23.99], ["Ti", 0.0, 14.34, 24.274], ["N", 2.117, 10.209, 23.955], ["N", 0.001, 8.098, 24.074], ["N", 2.117, 5.99, 24.1], ["N", 0.001, 3.804, 23.82], ["N", 2.117, 1.776, 23.883], ["N", 0.001, 20.776, 23.765], ["N", 2.117, 18.618, 24.042], ["N", 0.0, 16.518, 24.052], ["N", 2.117, 14.408, 23.96], ["N", 0.0, 12.304, 23.802], ["Ir", -0.001, 13.772, 26.716], ["Ir", 0.0, 16.747, 26.319], ["Ir", 0.001, 19.78, 26.616], ["Ir", 0.0, 1.781, 26.748], ["Ir", 0.0, 4.804, 26.635], ["Ir", 0.001, 7.848, 26.339], ["Ir", 0.001, 10.819, 26.724], ["Al", 2.116, 15.154, 26.583], ["Al", 2.117, 18.444, 26.277], ["Al", 2.117, 0.333, 26.702], ["Al", 2.117, 3.227, 26.724], ["Al", 2.117, 6.141, 26.262], ["Al", 2.117, 9.433, 26.604], ["Al", 2.117, 12.293, 26.763], ["Ir", 2.116, 13.807, 28.828], ["Ir", 2.117, 16.811, 28.625], ["Ir", 2.117, 19.782, 28.755], ["Ir", 2.117, 1.777, 28.847], ["Ir", 2.116, 4.804, 28.763], ["Ir", 2.117, 7.776, 28.636], ["Ir", 2.117, 10.784, 28.833], ["Al", 0.0, 15.329, 28.659], ["Al", 0.0, 18.284, 28.584], ["Al", 0.0, 0.249, 28.759], ["Al", 0.0, 3.309, 28.767], ["Al", 0.0, 6.304, 28.593], ["Al", 0.0, 9.259, 28.668], ["Al", 0.0, 12.297, 28.811], ["Ir", 0.0, 13.819, 30.868], ["Ir", 0.0, 16.809, 30.78], ["Ir", 0.001, 19.775, 30.843], ["Ir", 0.0, 1.78, 30.876], ["Ir", 0.0, 4.81, 30.846], ["Ir", 0.0, 7.778, 30.786], ["Ir", 0.001, 10.771, 30.87], ["Al", 2.117, 15.327, 30.845], ["Al", 2.117, 18.292, 30.828], ["Al", 2.117, 0.256, 30.871], ["Al", 2.117, 3.304, 30.871], ["Al", 2.117, 6.294, 30.833], ["Al", 2.117, 9.261, 30.847], ["Al", 2.117, 12.295, 30.894]]}, "run_times": ["r²SCAN relaxation of a bulk crystal, in our DFT code (2 atoms): 9 s on 16 vCPUs (AMD EPYC).", "r²SCAN relaxation of a bulk crystal, in our DFT code (2 atoms): 8 s on 8 vCPUs (AMD EPYC).", "r²SCAN relaxation of the bulk crystals on their common plane lattice, in our DFT code (2 atoms): 235 s on 16 vCPUs (Intel Xeon).", "search for the stack's forms with the learned potentials PET-MAD-XS and PET-MAD, 2 runs (220 atoms): 1,434 to 1,437 s each on 16 vCPUs (AMD EPYC).", "r²SCAN relaxation of the stack, in our DFT code, 6 runs (216 to 220 atoms): 944 to 14,960 s each on 32 vCPUs (AMD EPYC, Intel Xeon).", "r²SCAN single point of a strained bulk crystal, in our DFT code (2 atoms): 46 s on 16 vCPUs (Intel Xeon).", "r²SCAN single point, in our DFT code, 2 runs (150 to 220 atoms): 79 to 118 s each on one H100.", "r²SCAN relaxation of one of the parted halves, in our DFT code (150 atoms): 38 s on one H100.", "PBEsol relaxation of a bulk crystal, in our DFT code (2 atoms): 21 s on 16 vCPUs (Intel Xeon).", "PBEsol single point, in our DFT code, 2 runs (150 to 220 atoms): 40 to 62 s each on one H100.", "RPBE relaxation of a bulk crystal, in our DFT code (2 atoms): 15 s on 16 vCPUs (AMD EPYC).", "RPBE single point, in our DFT code, 2 runs (150 to 220 atoms): 44 to 77 s each on one H100.", "r²SCAN relaxation of one of the parted halves, in our DFT code (70 atoms): 135 s on 16 vCPUs (AMD EPYC).", "r²SCAN single point, in our DFT code (70 atoms): 893 s on 16 vCPUs (AMD EPYC).", "PBEsol single point, in our DFT code (70 atoms): 375 s on 16 vCPUs (AMD EPYC).", "RPBE single point, in our DFT code (70 atoms): 770 s on 16 vCPUs (Intel Xeon).", "r²SCAN transmission in our DFT code (360 atoms): 261 s on one H100.", "PBEsol transmission in our DFT code, 2 runs (360 atoms): 190 to 1,722 s each on one H100.", "LAK transmission in our DFT code (360 atoms): 263 s on one H100.", "transmission in our DFT code, with no result as it ran out of memory: 383 s on one H100.", "PBEsol+SOC transmission in our DFT code, in which at least one calculation stopped for want of memory, 2 runs: 3 to 5 s each on 32 vCPUs (AMD EPYC, AMD EPYC 9755).", "PBEsol+SOC transmission in our DFT code (360 atoms): 1,840 s on one H100.", "transmission in our DFT code, with no result as it passed its time limit: 7,204 s on one H100."]}